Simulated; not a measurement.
{"guest": "Ti", "face": "CsCl-type RuSi(110)", "about": "Ti in place of Ru, from the face inwards. That bears on whether it gathers at the face of a growing film of RuSi, or is buried in it. The face was cut from the crystal with a = 2.93 Å, with Ru and Si outermost.", "method": "Plane-wave PAW DFT in VASP 6.6.1, with its usual datasets at 450 eV. rev-vdW-DF2 made the structures, from the proposals of the learned potential PET-MAD. RPBE, BEEF-vdW and r²SCAN+rVV10 are single points on those, with all lengths scaled to each one's own lattice. The face is an ideal one, in a small cell with no other defect, and energies are electronic unless they say otherwise. The slab is Ru36Si36, 10.4 Å thick with its lowest 24 atoms held, in a cell of 0.73 nm² by 23.9 Å. Its k-mesh is 3×3 for structures and 4×4 shifted for energies, which are extrapolated from a Gaussian smearing of 0.2 eV, and have a dipole correction. The slab's runs have no spin, and each state was tested for a magnet from one start in rev-vdW-DF2. Against rev-vdW-DF2's, lengths are +0.6% in RPBE, +0.3% in BEEF-vdW, -0.6% in r²SCAN+rVV10. The guest is counted from solid Ti, and the atom that it replaces from solid Ru, which needn't be in equilibrium with this compound.", "search": "One Ru atom was replaced in each of 3 of its planes. At each site, PET-MAD relaxed 32 starts up to 1.5 Å off the site, and DFT the lowest one or two that stayed within 2.4 Å of it and left the other atoms on theirs. Any structure in which whole planes of the film had slid was set aside, even if lower, since these values are for the unfaulted film. The guest may be lower between the atoms, on top of the face, or where a neighbour has filled the site, none of which is sought here, and nor is any barrier.", "known_errors": ["Our check against measurements, mostly quoted ones, had only lone atoms in pure metals, with no halogen and only two on a lattice site. It added the interstitials' zero-point energies. For the deepest H's energy against the enthalpy of solution in the bulk, in 14 cases (H), rev-vdW-DF2 was off by a mean 0.11 eV (24% of their mean size), and by 21% in the changes between them, which met our mark. The first figure is 42% in RPBE, 52% in BEEF-vdW and 23% in r²SCAN+rVV10. For the face's state against the deepest, beside the enthalpy of segregation, in 15 cases (C, S, Si and H), rev-vdW-DF2 was off by a mean 0.29 eV (23% of their mean size), and by 56% in the changes between them, which missed our mark. The first figure is 25% in RPBE, 25% in BEEF-vdW and 30% in r²SCAN+rVV10. Those on a lattice site were off by 0.70 eV (50%) and 0.75 eV (79%), against measurements that we had marked beforehand as weak.", "In random samples, the differences between a case's states and tops moved by a mean 0.01 eV (1% of their mean size) and at most 0.10 eV, in 174 cases, with two more k-points each way in rev-vdW-DF2. Lone atoms' formation energies then moved by a mean 0.01 eV (1% of their mean size) and at most 0.14 eV, in 171 cases. The Bader charges' grid wasn't tested.", "Our DFT code, a second code with its own datasets, differed on the energies between states and tops by a mean 0.02 eV (1% of their mean size) and at most 0.14 eV, in 122 cases, and in r²SCAN+rVV10 by a mean 0.02 eV (1% of their mean size) and at most 0.15 eV, in 122 cases. It didn't repeat the formation energies.", "On lattice sites, a larger slab moved those differences in rev-vdW-DF2 by a mean 0.11 eV (13% of their mean size) and at most 0.53 eV, in 18 cases, and the formation energies by a mean 0.09 eV (5% of their mean size) and at most 0.59 eV, in 20 cases.", "Between the atoms, a larger slab moved those differences in rev-vdW-DF2 by a mean 0.08 eV (4% of their mean size) and at most 0.37 eV, in 9 cases, and the formation energies by a mean 0.05 eV (4% of their mean size) and at most 0.20 eV, in 9 cases.", "With three times the starts, on the same potential, 1 of 119 states and 1 of 15 tops were new or over 0.05 eV lower."], "sites": [{"site_under_the_outermost_atoms_Å": 0.2, "the_guest_lies": "in the site", "formation_energy_eV": {"rev-vdW-DF2": -0.16, "RPBE": -0.02, "BEEF-vdW": 0.03, "r²SCAN+rVV10": -0.07, "range": "0.19 eV, of values near zero", "signs": "too near zero to tell"}, "energy_over_that_at_4.2_Å_eV": {"rev-vdW-DF2": -1.06, "RPBE": -1.02, "BEEF-vdW": -1.01, "r²SCAN+rVV10": -1.31, "range": "0.30 eV, 27% of their mean size", "signs": "agree"}, "in_rev-vdW-DF2": {"move_off_the_site_Å": 0.25, "height_over_the_clean_face's_outermost_atoms_Å": 0.08, "nearest_neighbours_Å": {"Si": [2.65, 2.65, 2.68, 2.68, 2.71, 2.71], "Ru": [2.91, 2.91, 2.99, 2.99]}, "bader_charge_e": 1.2, "largest_move_of_a_film_atom_Å": 0.18, "it_and_its_neighbours_Å": "Ti 0.00 0.00 0.08; Si 1.46 2.22 0.07; Si -1.46 -2.22 0.07; Si -0.50 1.41 -2.14; Si 0.50 -1.41 -2.14; Si 2.59 -0.78 0.00; Si -2.59 0.78 0.00; Ru 1.00 -2.73 -0.17; Ru -1.00 2.73 -0.17; Ru -1.85 -0.65 -2.18; Ru 1.85 0.65 -2.18"}}, {"site_under_the_outermost_atoms_Å": 2.2, "the_guest_lies": "in the site", "formation_energy_eV": {"rev-vdW-DF2": 0.29, "RPBE": 0.43, "BEEF-vdW": 0.49, "r²SCAN+rVV10": 0.51, "range": "0.22 eV, 51% of their mean size", "signs": "agree"}, "energy_over_that_at_4.2_Å_eV": {"rev-vdW-DF2": -0.61, "RPBE": -0.57, "BEEF-vdW": -0.55, "r²SCAN+rVV10": -0.73, "range": "0.18 eV, 29% of their mean size", "signs": "agree"}, "in_rev-vdW-DF2": {"move_off_the_site_Å": 0.33, "height_over_the_clean_face's_outermost_atoms_Å": -1.87, "nearest_neighbours_Å": {"Ru": [2.47, 2.48, 2.92, 2.92], "Si": [2.64, 2.64, 2.66, 2.66, 2.76, 2.76, 2.76, 2.76]}, "bader_charge_e": 1.22, "largest_move_of_a_film_atom_Å": 0.39, "it_and_its_neighbours_Å": "Ti 0.00 0.00 -1.87; Ru 1.76 0.62 -0.25; Ru -1.77 -0.62 -0.25; Si 1.48 2.16 -2.15; Si -1.48 -2.16 -2.15; Si -2.54 0.75 -2.14; Si 2.54 -0.75 -2.14; Si -0.49 1.37 -4.21; Si 0.49 -1.37 -4.21; Si -0.61 1.62 0.28; Si 0.61 -1.62 0.28; Ru 0.99 -2.72 -2.20; Ru -0.99 2.72 -2.20"}}, {"site_under_the_outermost_atoms_Å": 4.2, "the_guest_lies": "in the site", "formation_energy_eV": {"rev-vdW-DF2": 0.9, "RPBE": 1.0, "BEEF-vdW": 1.04, "r²SCAN+rVV10": 1.24, "range": "0.34 eV, 33% of their mean size", "signs": "agree"}, "in_rev-vdW-DF2": {"move_off_the_site_Å": 0.14, "height_over_the_clean_face's_outermost_atoms_Å": -4.1, "nearest_neighbours_Å": {"Si": [2.61, 2.61, 2.62, 2.62, 2.62, 2.63, 2.68, 2.68], "Ru": [2.72, 2.73, 2.92, 2.92, 2.98, 2.98]}, "bader_charge_e": 1.17, "largest_move_of_a_film_atom_Å": 0.15, "it_and_its_neighbours_Å": "Ti 0.00 0.00 -4.10; Si 1.49 2.14 -4.22; Si -1.49 -2.14 -4.22; Si -0.51 1.44 -1.98; Si 0.51 -1.45 -1.98; Si -2.52 0.73 -4.22; Si 2.52 -0.73 -4.22; Si 0.50 -1.40 -6.33; Si -0.50 1.40 -6.33; Ru 1.89 0.67 -2.25; Ru -1.89 -0.67 -2.25; Ru 0.98 -2.74 -4.24; Ru -0.98 2.75 -4.24; Ru -1.92 -0.68 -6.28; Ru 1.92 0.68 -6.28"}}], "run_times": ["rev-vdW-DF2 single points on a crystal at several volumes in VASP, 3 runs (2 atoms): 370 to 539 s each on 16 vCPUs (AMD EPYC).", "RPBE single points on a crystal at several volumes in VASP, 3 runs (2 atoms): 31 to 63 s each on 16 vCPUs (AMD EPYC).", "BEEF-vdW single points on a crystal at several volumes in VASP, 3 runs (2 atoms): 384 to 542 s each on 16 vCPUs (AMD EPYC).", "r²SCAN+rVV10 single points on a crystal at several volumes in VASP, 3 runs (2 atoms): 89 to 160 s each on 16 vCPUs (AMD EPYC).", "a search with the learned potential PET-MAD, 4 runs (72 atoms): 54 to 67 s each on 16 vCPUs (AMD EPYC).", "rev-vdW-DF2 relaxation of a slab in VASP, with the learned potential PET-MAD choosing the steps, 5 runs (72 atoms): 721 to 1,193 s each on 16 vCPUs (AMD EPYC, Intel Xeon).", "rev-vdW-DF2 single point on a slab in VASP, with Bader's charges by critic2, 4 runs (72 atoms): 657 to 940 s each on 16 vCPUs (AMD EPYC).", "RPBE, BEEF-vdW and r²SCAN+rVV10 single points on a slab in VASP, 4 runs (72 atoms): 2,741 to 3,028 s each on 16 vCPUs (AMD EPYC, Intel Xeon).", "rev-vdW-DF2 test for spin in VASP, 4 runs (72 atoms): 2,333 to 4,545 s each on 16 vCPUs (AMD EPYC)."]}